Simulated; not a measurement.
{"formula": "Ti2NiPd", "space_group": "Pmm2", "property": "plasma frequency and Fermi velocity", "method": {"name": "r²SCAN", "program": "The DFT code and BoltzTraP2 26.3.1", "known_error": "In our tests on 28 metals, its plasma frequencies missed the measured ones by 13% in the median and were mostly too high, most of all in the magnets Fe and FeSn, at 1.7 and 2.6 times the measured."}, "notes": ["BoltzTraP2 interpolated the bands from 752 irreducible k-points. The sums over the Fermi surface are at 300 K, without spin–orbit coupling. The plasma frequency is Drude's, unscreened. All electrons are taken to have one mean free path λ, which isn't calculated. Correlations that make electrons heavier are left out.", "These are the figures of the magnetic order that is given, and can change much with that order."], "caution": "The crystal's structure or ground state is in some doubt; see the notes after the results.", "values": {"plasma_frequency_eV": 3.53, "rms_fermi_velocity_1e5_m_per_s": 2.7, "resistivity_times_mean_free_path_1e-16_ohm_m2": 11.7, "lowest_plasma_frequency_eV": 2.51, "highest_plasma_frequency_eV": 4.53, "resistivity_times_mean_free_path_along_best_axis_1e-16_ohm_m2": 7.4, "resistivity_times_mean_free_path_along_worst_axis_1e-16_ohm_m2": 24.0}, "structure": {"cell": {"a": 2.756, "b": 4.409, "c": 4.761}, "sites": [["Ti", "1a", 0, 0, 0], ["Ti", "1b", 0, 0.5, 0.4181], ["Ni", "1c", 0.5, 0, 0.5233], ["Pd", "1d", 0.5, 0.5, 0.8897]], "relaxed_in": "r²SCAN", "starting_structure": "a calculated one from the Materials Project"}, "ground_state": {"method": "r²SCAN", "program": "dft", "energy_above_hull_meV_per_atom": 69, "magnetic_order": "antiferromagnetic", "kind_of_order_is_decided_in_this_method": false}, "notes_on_the_results": {"notes": ["The plasma frequency is 4.53 eV along a, 3.24 along b and 2.51 along c, with a root mean square of 3.53. On their own k-mesh, these sums have 0.94 states per eV and atom at the Fermi level.", "The resistivity times λ is 7.40 × 10⁻¹⁶ Ω m² along a, 12.6 along b and 24.0 along c, with a harmonic mean of 11.7.", "The remaining notes are on the crystal's structure and ground state.", "The magnetic order is undecided, since the lowest states are too close to rank with confidence. DFT often gives a metal weak moments that the real one lacks, so this one's may not be real."]}, "run_times": {"this_property": ["r²SCAN single point with band energies, 6 runs (8 atoms, 1,872 k-points, spin-polarised): from 32 s (bands at 125 k-points) to 56 s (bands at 320 k-points) on 16 vCPUs (AMD EPYC), summing to 4.7 min.", "BoltzTraP2, band interpolation and Boltzmann transport, 3 runs (8 atoms): from 9 s (26 bands, 297 irreducible k-points) to 11 s (24 bands, 125 irreducible k-points) on 4 vCPUs (Intel Xeon), summing to 30 s.", "Together these used 77 vCPU-minutes."]}}